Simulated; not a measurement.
{"formula": "K2AgMnBr6", "space_group": "P2_1/c", "property": "relaxed structure and formation energy", "method": {"name": "r²SCAN+U+rVV10 (U = 1.7 eV on Mn)", "program": "dft", "known_error": "On oxides and halides with a U in our tests, it missed measured formation enthalpies by 0.03 eV per atom and volumes by 2% on average. Its competing phases and elements may have used any of our builds. Put on one zero, their energies agreed within 0.13 meV per atom in nine of ten, but about one magnetic run in fifty ended in another state."}, "notes": ["A learned potential took the relaxation's first steps, and DFT finished it. No distortion of lower symmetry was looked for, except any that an order of spins or orbitals brings, so the crystal may be unstable against one.", "The hull is built from a list of measured and predicted phases of these elements, in the same method. Most of those were relaxed by a learned potential and then loosely by DFT, which in a few left the potential's cell as it was.", "The energies of the metals with a U, and of O₂, F₂ and Cl₂, each have a shift that is fitted to measured formation enthalpies.", "The states at the Fermi level are averaged over about 0.1 eV.", "A label such as Br1 counts that element's sites, in the structure's order.", "The formation energy is relative to bcc K, fcc Ag, Mn's fitted energy and solid Br₂.", "Our list of phases has no other structure of this formula, so none was compared.", "r²SCAN+U+rVV10 can choose the wrong magnetic order, or give one to a crystal that really has none."], "caution": "Some of these results are doubtful; see the notes after them.", "values": {"formation_energy_eV_per_atom": -1.276, "energy_above_hull_meV_per_atom": 16, "band_gap_eV": 0.0, "states_at_fermi_level_per_eV_per_atom": 0.17, "unenhanced_sommerfeld_coefficient_mJ_per_K2_per_mol_of_atoms": 0.4, "density_g_per_cm3": 4.18, "volume_Å3_per_atom": 28.6, "magnetic_order": "ferromagnetic", "kind_of_order_is_decided_in_this_method": true, "net_moment_μB_per_formula_unit": 4.0, "dimensions_of_bonding": 3, "is_polar": false, "nearest_neighbours_Å": {"Mn–Br": 2.59, "Ag–Br": 2.7, "K–Br": 3.27}, "neighbours": {"K": "9 Br (8 at 3.27 to 3.55 and 1 at 3.99 Å) [1 more Br at 4.42 Å]", "Ag": "6 Br (2 at 2.70, 2 at 2.76 and 2 at 2.81 Å) [AgBr₆ octahedron]", "Mn": "6 Br (2 at 2.59, 2 at 2.60 and 2 at 2.68 Å) [MnBr₆ octahedron]", "Br1": "1 Mn at 2.59 Å, 1 Ag at 2.81 Å (Mn–Br–Ag 151°) and 3 K (1 at 3.27, 1 at 3.44 and 1 at 3.55 Å)", "Br2": "1 Mn at 2.68 Å, 1 Ag at 2.70 Å (Mn–Br–Ag 152°) and 3 K (1 at 3.30, 1 at 3.47 and 1 at 3.53 Å)", "Br3": "1 Mn at 2.60 Å, 1 Ag at 2.76 Å (Mn–Br–Ag 157°) and 3 K (1 at 3.29, 1 at 3.30 and 1 at 3.99 Å)"}, "lowest_mixture_of_other_formulas": [{"formula": "KAgBr3", "space_group": "Pnma", "share_of_atoms": 0.5, "formation_energy_eV_per_atom": -1.013, "structure_is_from": "Alexandria"}, {"formula": "KMnBr3", "space_group": "Pnma", "share_of_atoms": 0.5, "formation_energy_eV_per_atom": -1.572, "structure_is_from": "the Materials Project"}], "energy_above_that_mixture_meV_per_atom": 16}, "structure": {"cell": {"a": 7.191, "b": 7.574, "c": 12.693, "beta": 124.15}, "sites": [["K", "4e", 0.2239, 0.0756, 0.7503], ["Ag", "2a", 0, 0, 0], ["Mn", "2d", 0.5, 0, 0.5], ["Br", "4e", 0.1684, 0.1891, 0.4628], ["Br", "4e", 0.2706, 0.7016, 0.4649], ["Br", "4e", 0.3323, 0.4996, 0.7577]], "relaxed_in": "r²SCAN+U+rVV10 (U = 1.7 eV on Mn)", "before_relaxation": {"source": "a calculated one from the Alexandria database", "space_group": "P2_1/c", "cell": {"a": 7.231, "b": 7.959, "c": 12.915, "beta": 123.37}, "sites": [["K", "4e", 0.2211, 0.0857, 0.7532], ["Ag", "2a", 0, 0, 0], ["Mn", "2d", 0.5, 0, 0.5], ["Br", "4e", 0.182, 0.1699, 0.4628], ["Br", "4e", 0.2598, 0.6874, 0.4648], ["Br", "4e", 0.3475, 0.5022, 0.7749]]}}, "notes_on_the_results": {"notes": ["Through its 6 Br, Ag shares corners with 6 Mn. Through its 6 Br, Mn shares corners with 6 Ag. That count leaves out K.", "Occupations of the d shells' natural orbitals, out of 1 for each spin, with U = 1.7 eV on Mn: Mn, majority 1.00 × 3, 0.95, 0.92 and minority 0.15, 0.12, 0.04, 0.03 × 2.", "The electrons with a U may settle in several states, and this is the lowest that a search found in this cell.", "Its electrons could fill whole bands, but these overlap the next by at least 0.80 eV.", "The crystal comes out as a metal with its U, which suits insulators: a U favours moments, and an order of charges or orbitals that would open a gap can be missed."]}, "run_times": {"relaxation_and_ground_state": ["The learned potential PET-OMat, first guess at the structure, which DFT may not use (20 atoms): 7 s on 4 vCPUs (AMD EPYC).", "r²SCAN+U+rVV10 single point, 25 runs (spin-polarised): from 9 s (20 atoms, 36 k-points, light settings) to 99 s (20 atoms, 168 k-points) on 16 vCPUs, summing to 15 min.", "r²SCAN+U+rVV10 single point, 2 runs (20 atoms, 12 k-points, spin-polarised, light settings): 30 to 43 s each on 4 vCPUs (Intel Xeon).", "r²SCAN+U+rVV10 search for the lowest filling of the orbitals, 2 runs (20 atoms, 4 k-points, spin-polarised, light settings): 63 to 92 s each on 4 vCPUs (Intel Xeon).", "r²SCAN+U+rVV10 relaxation, 4 runs (spin-polarised): from 29 s (20 atoms, 72 k-points, 6 steps) to 1.9 min (40 atoms, 40 k-points, 6 steps) on 16 vCPUs, summing to 4.2 min.", "r²SCAN+U+rVV10 single point with band energies, 3 runs (20 atoms, 200 k-points, spin-polarised): from 32 s (bands at 20 k-points) to 71 s (bands at 148 k-points) on 16 vCPUs, summing to 2.7 min.", "Together these used 6.0 vCPU-hours."]}}